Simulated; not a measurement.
{"formula": "Mg3CdSe4", "space_group": "P-43m", "property": "large polarons", "method": {"name": "r²SCAN+rVV10, by Fröhlich's model and Feynman's solution of it, from the band masses, the Born charges and the vibrations at Γ, with the response to a field in r²SCAN", "program": "dft", "known_error": "In our tests on six simple semiconductors and halides, the electrons' coupling lay within 20% of the value that follows from measurements in five (listed by Devreese, arXiv:cond-mat/0004497) and was half of it in CuCl (whose measured phonon we took from memory), and holes, edges of d or f bands and compounds of Pb, Bi or Po weren't tested."}, "notes": ["Spin–orbit coupling is left out. Where an edge is made of the levels of Se, other than s levels, it can change that carrier's mass severalfold, and the other values change with the mass.", "Masses are in electron masses, at the polar phonons' energy from each band edge, and α is the Fröhlich coupling. The model leaves out short-range forces, which can trap a carrier whatever its α.", "The remaining notes are on the crystal's structure and ground state.", "The gap in r²SCAN+rVV10 is typically 20 to 30% too narrow, by our tests."], "values": {"electron_frohlich_coupling": 0.666, "electron_polaron_binding_meV": 24, "electron_polaron_mass_m_e": 0.22, "hole_frohlich_coupling": 1.7, "hole_polaron_binding_meV": 61, "hole_polaron_mass_m_e": 1.8, "mean_longitudinal_polar_phonon_meV": 35}, "structure": {"cell": {"a": 5.97}, "sites": [["Mg", "3c", 0, 0.5, 0.5], ["Cd", "1a", 0, 0, 0], ["Se", "4e", 0.2556, 0.2556, 0.2556]], "relaxed_in": "r²SCAN+rVV10", "starting_structure": "a calculated one, made by putting other elements into a structure from the Materials Project or the Crystallography Open Database and relaxing it with the learned potential PET-OMat"}, "ground_state": {"method": "r²SCAN+rVV10", "program": "dft", "energy_above_hull_meV_per_atom": 19, "magnetic_order": "none"}, "notes_on_the_results": {"notes": ["ε∞ is 4.69 and ε₀ is 7.28, and 1/ε∞ − 1/ε₀, as a mean over directions, is 0.0758. The longitudinal polar modes that screen most lie between 23 and 41 meV.", "Electrons, at Γ: the conductivity mass is 0.19, and α uses ⟨√m⟩² = 0.19. Summed over the polar modes, α is 0.67, and with a mean phonon of 35 meV the length √(ħ/2mω) is 23.7 Å. The polaron is bound by 23.6 meV, and its mass is 0.22.", "Holes, at Γ: the conductivity mass is 1.2, and α uses ⟨√m⟩² = 1.3, over 3 bands. Summed over the polar modes, α is 1.70, and with a mean phonon of 35 meV the length √(ħ/2mω) is 9.3 Å. The polaron is bound by 61.2 meV, and its mass is 1.8. With the band's anisotropy, the coupling is taken to add to the polaron's mass as α = 1.91 would in a round band. The bands' mixing, which is left out, would make the polaron heavier. By direction and band, the masses run from about 0.19 to 6.5 or more, so one mass stands for them only roughly."]}, "run_times": {"this_property": ["r²SCAN+rVV10 finite-difference Γ-point phonons with their ground state (8 atoms, 5×5×5 k-mesh): 26 s on 16 vCPUs (AMD EPYC).", "r²SCAN DFPT permittivity and Born charges with their ground state (8 atoms, 5×5×5 k-mesh, further k-points of its own for the field's response): 26 s on 4 vCPUs (Intel Xeon 6975P-C).", "r²SCAN+rVV10 single point with band energies (8 atoms, 54 k-points, bands at 49 k-points): 19 s on 4 vCPUs (AMD EPYC).", "Together these used 9.9 vCPU-minutes."]}}